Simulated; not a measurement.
{"formula": "Au2GeP2", "space_group": "C2/m", "property": "orbital make-up of the electronic states", "method": {"name": "r²SCAN, with Löwdin's projections of the states", "program": "our DFT code", "known_error": "In our tests on 61 crystals, our DFT code and VASP agreed within 0.05 eV on a centre and 1 point on a share nine times in ten, but another choice of orbitals often changes a share by 10 to 60% of itself, and typically moves a centre by 0.1 eV, or by 0.3 for an early metal's d and 0.7 for a metal's p."}, "notes": ["Our DFT code projects the states on free atoms' orbitals, made orthogonal by Löwdin's method, and our own script averages over energy, so counts and shares are approximate.", "A shell's centre is the mean energy of the middle 80% of its filled states, over all its element's atoms, and its marks are the means around their 10% and 90% points. Its count includes its share of the bonds, so a formally empty shell has one too.", "Energies are from the Fermi level, and states are counted down to −12 eV, or −17 for Ge 4s, Ge 4p and P 3p. A shell may have gaps between its marks, so its centre is a mean and needn't be a level. Weight in a distant band can pull a mark far out, and the centre too.", "Densities of states are of both spins, and are converged to about 5%, except beside narrow peaks and in dips. Those at the Fermi level are averaged over about 0.1 eV, so beside a steep edge they take in its tail.", "The rest of the states lies in shells that aren't named, such as most elements' outer s, or in no orbital, as between the atoms. Most metals' empty p shells aren't projected on, so their neighbours' counts and shares take in part of that weight.", "These states are calculated without spin–orbit coupling, which would split Au 5d."], "values": {"filled_shells": {"Au 5d": {"electrons_per_atom": 9.6, "centre_eV": -4.46, "lower_mark_eV": -6.1, "upper_mark_eV": -2.8}, "Ge 4s": {"electrons_per_atom": 1.5, "centre_eV": -8.54, "lower_mark_eV": -12.5, "upper_mark_eV": -2.4}, "Ge 4p": {"electrons_per_atom": 2.6, "centre_eV": -3.97, "lower_mark_eV": null, "upper_mark_eV": -0.8}, "P 3p": {"electrons_per_atom": 3.6, "centre_eV": -4.28, "lower_mark_eV": -8.5, "upper_mark_eV": -1.2}}, "states_at_the_fermi_level_per_eV_per_atom": 0.31, "mean_states_per_eV_per_atom_in_ranges_from_the_fermi_level": {"−1.5 to 0 eV": 0.35, "−0.3 to 0 eV": 0.3, "0 to 0.3 eV": 0.27, "0 to 1.5 eV": 0.16}, "shares_at_the_fermi_level_percent": {"P 3p": 28, "Ge 4p": 22, "Au 5d": 21, "Ge 4s": 10, "the rest": 19}, "states_at_the_fermi_level_per_eV_per_atom_of_its_element": {"Au 5d": 0.16, "Ge 4s": 0.15, "Ge 4p": 0.34, "P 3p": 0.22}}, "structure": {"cell": {"a": 5.966, "b": 14.935, "c": 4.78, "beta": 114.32}, "sites": [["Au", "4e", 0.25, 0.25, 0], ["Au", "4h", 0, 0.1124, 0.5], ["Ge", "4i", 0.2912, 0, 0.9929], ["P", "8j", 0.1863, 0.3765, 0.6842]], "relaxed_in": "r²SCAN", "starting_structure": "a calculated one, made by putting other elements into a structure from the Materials Project or the Crystallography Open Database and relaxing it with the learned potential PET-OMat"}, "ground_state": {"method": "r²SCAN", "program": "our DFT code", "energy_above_hull_meV_per_atom": 71, "magnetic_order": "none"}, "notes_on_the_results": {"notes": ["Part of Ge 4p lies far down, among the s bands, which pull its lower mark down to −10.1 eV, so that isn't given as a value.", "Within 1.5 eV of the Fermi level the density of states, per eV and atom and averaged over about 0.1 eV, is highest (0.59) at the lower end of that range. Within 1.5 eV of the Fermi level it is lowest (0.056) at +1.10 eV."]}, "run_times": {"this_property": ["Our DFT code, r²SCAN single point with density of states (10 atoms, 9×9×9 k-mesh, 16×16×16 k-mesh for the density of states): 1.7 min on 16 vCPUs (AMD EPYC)."]}}